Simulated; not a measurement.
{"material": "amorphous Zn₀.₉Al₀.₁O₀.₇₆N₀.₁₉ on Si", "family": "amorphous insulators on silicon, germanium and other cubic channels", "design": {"channel": "Si", "host": "Zn", "guest": "Al", "share": 0.1, "nitrogen": 0.2}, "what": "one cell of amorphous Zn₀.₉Al₀.₁O₀.₇₆N₀.₁₉", "formula": "Al7Zn63N13O54", "method": "Quenched from the melt with the learned potential PET-MAD, which also gave the vibrations, and relaxed with its cell in r²SCAN (our DFT code). The gap with vibrations is from one snapshot, so its difference from the gap at rest is noisy. A gap is at Γ. It passes over one filled level for every 20 anions, and up to as many empty ones that are spread over fewer than ten atoms. The optical permittivity is from r²SCAN in VASP.", "check_against_measurements": {"summary": "This method failed its check, against internal photoemission from one group on 12 channels and photoemission from seven groups on silicon. Between channels, a change in the insulator's conduction edge over the channel's valence edge was 0.68 eV off (root mean square), where 0.5 was allowed and predicting no change gives 0.70. A change of insulator was 0.69 eV off for electrons, against 0.64, and 0.87 for holes, against 0.92. Without silica, both were about twice as far off as predicting no change. Against internal photoemission, the conduction edges of insulators other than silica lay 0.5 eV too low on silicon, on average, and 0.5 eV too high on germanium. Barriers for holes were 0.7 eV too high on average, and Al₂O₃'s and HfO₂'s on silicon 0.9 to 2.3 eV too high. Nine of the alloy channels weren't compared, SiGe among them. The channel's gap, which the barrier for electrons subtracts, is unchecked, as are the density, the permittivity and the bonds.", "properties": {}}, "caveats": ["By our own rule, a cell is partly crystallised if its cations' strongest Bragg peak is over half a perfect crystal's. Glassy ones have 0.15 to 0.4 of it, and some lie between.", "The hybrid's gaps of these glasses can miss those of real films by about 2 eV either way. Silica's is 9.9 eV against a measured 8.9 (Afanas'ev and Stesmans, 2000)."], "quench_ps": 15.6, "partly_crystallised": false, "density_g_cm3": 4.698, "optical_permittivity_zz": 4.233, "gap_ev": {"r2scan": 1.137, "hse06": 2.167, "dielectric_dependent_pbe0": 2.772, "dielectric_dependent_pbe0_with_vibrations": 2.521}, "cations": {"Al": {"anions_around": 4.0, "median_bond_angstrom": 1.767}, "Zn": {"anions_around": 3.619, "median_bond_angstrom": 1.97}}, "largest_force_left_ev_angstrom": 0.029, "structure_from_learned_potential": {"lattice_angstrom": [[12.386, 0.0, 0.0], [0.0, 12.386, 0.0], [0.0, 0.0, 12.386]], "sites_fractional": [["Zn", 0.0102, 0.2306, 0.9933], ["Zn", 0.3106, 0.6225, 0.8321], ["Al", 0.8089, 0.1542, 0.2973], ["O", 0.7163, 0.6595, 0.189], ["Zn", 0.4822, 0.0617, 0.669], ["Al", 0.1457, 0.6058, 0.0333], ["Zn", 0.1818, 0.8156, 0.7827], ["O", 0.3316, 0.7603, 0.3279], ["N", 0.636, 0.5709, 0.6124], ["O", 0.1221, 0.7273, 0.6782], ["Zn", 0.2361, 0.6352, 0.6276], ["O", 0.7277, 0.9557, 0.5844], ["O", 0.2494, 0.5429, 0.4926], ["Zn", 0.2593, 0.3769, 0.6589], ["Zn", 0.6783, 0.9422, 0.2853], ["Zn", 0.7013, 0.7375, 0.9109], ["O", 0.2319, 0.2988, 0.2583], ["Zn", 0.3003, 0.1046, 0.0697], ["Zn", 0.5828, 0.1359, 0.1165], ["O", 0.5832, 0.8844, 0.4034], ["Zn", 0.092, 0.1754, 0.2302], ["Al", 0.6157, 0.9356, 0.0305], ["N", 0.4124, 0.3602, 0.6091], ["Zn", 0.8761, 0.9948, 0.616], ["O", 0.9982, 0.869, 0.1039], ["Zn", 0.2293, 0.2486, 0.4177], ["Zn", 0.942, 0.9458, 0.243], ["Al", 0.8596, 0.8053, 0.7804], ["O", 0.8064, 0.8713, 0.2303], ["Zn", 0.2529, 0.1577, 0.8155], ["O", 0.7012, 0.582, 0.8707], ["O", 0.3352, 0.8855, 0.106], ["O", 0.2217, 0.5178, 0.7431], ["O", 0.2844, 0.3076, 0.806], ["Zn", 0.5986, 0.4183, 0.6348], ["O", 0.1805, 0.7073, 0.1263], ["O", 0.6048, 0.3339, 0.5], ["O", 0.7299, 0.0629, 0.3693], ["Zn", 0.7396, 0.6135, 0.7196], ["Zn", 0.0203, 0.7876, 0.9649], ["O", 0.258, 0.5394, 0.9742], ["Zn", 0.8247, 0.0587, 0.9143], ["O", 0.1373, 0.1058, 0.7296], ["Zn", 0.9298, 0.3499, 0.2848], ["O", 0.2931, 0.0528, 0.9265], ["N", 0.3767, 0.7083, 0.5992], ["Zn", 0.0284, 0.0452, 0.413], ["Zn", 0.4155, 0.085, 0.4199], ["O", 0.4808, 0.3827, 0.1875], ["O", 0.0664, 0.6458, 0.9223], ["Zn", 0.328, 0.7432, 0.1742], ["Zn", 0.4703, 0.7723, 0.8935], ["O", 0.1569, 0.3124, 0.5477], ["O", 0.0171, 0.2905, 0.1496], ["O", 0.4757, 0.4396, 0.9699], ["Zn", 0.404, 0.8247, 0.6936], ["Zn", 0.8862, 0.2532, 0.5257], ["Zn", 0.708, 0.3566, 0.3932], ["O", 0.6667, 0.4906, 0.3237], ["Al", 0.5559, 0.3772, 0.0659], ["Zn", 0.4358, 0.0157, 0.87], ["Zn", 0.6914, 0.8329, 0.4992], ["O", 0.1574, 0.1205, 0.3696], ["Zn", 0.5011, 0.6346, 0.6528], ["O", 0.9408, 0.0977, 0.2759], ["N", 0.509, 0.1209, 0.5342], ["O", 0.3906, 0.2464, 0.4003], ["Al", 0.7347, 0.5192, 0.1997], ["N", 0.3195, 0.7843, 0.8506], ["O", 0.591, 0.3677, 0.7807], ["Zn", 0.3925, 0.5388, 0.0472], ["Zn", 0.8069, 0.1865, 0.7308], ["O", 0.4597, 0.1615, 0.7915], ["Zn", 0.9585, 0.4246, 0.0517], ["Al", 0.4805, 0.2668, 0.5143], ["O", 0.4743, 0.5645, 0.4128], ["Zn", 0.3845, 0.2727, 0.2397], ["Zn", 0.8398, 0.8571, 0.0707], ["O", 0.0638, 0.3593, 0.9135], ["N", 0.7192, 0.0924, 0.8014], ["O", 0.1154, 0.898, 0.9028], ["Zn", 0.2099, 0.9886, 0.2843], ["O", 0.5819, 0.9693, 0.1684], ["N", 0.584, 0.7942, 0.9954], ["O", 0.0531, 0.4408, 0.3342], ["O", 0.9286, 0.9236, 0.7415], ["Zn", 0.7693, 0.2638, 0.0546], ["Zn", 0.0599, 0.2013, 0.6387], ["Zn", 0.8595, 0.6873, 0.5623], ["O", 0.3615, 0.984, 0.3266], ["O", 0.1673, 0.0654, 0.1407], ["O", 0.6084, 0.2564, 0.0125], ["Zn", 0.4428, 0.85, 0.37], ["Zn", 0.6567, 0.9513, 0.7437], ["Zn", 0.0312, 0.6398, 0.7682], ["O", 0.4222, 0.1446, 0.1553], ["N", 0.8535, 0.35, 0.9581], ["Zn", 0.1988, 0.4203, 0.8732], ["Zn", 0.1407, 0.3981, 0.1979], ["Zn", 0.2719, 0.8872, 0.9647], ["Zn", 0.8172, 0.7277, 0.2921], ["O", 0.4501, 0.627, 0.1585], ["O", 0.8658, 0.7809, 0.924], ["Zn", 0.4959, 0.5118, 0.2711], ["Zn", 0.6004, 0.1721, 0.8726], ["Zn", 0.6358, 0.5782, 0.4569], ["Zn", 0.4278, 0.9812, 0.1811], ["O", 0.0778, 0.913, 0.3211], ["O", 0.6717, 0.4585, 0.0878], ["Zn", 0.9931, 0.5618, 0.2518], ["O", 0.4717, 0.625, 0.8123], ["Zn", 0.557, 0.5029, 0.8516], ["O", 0.7336, 0.1855, 0.1788], ["Zn", 0.6424, 0.0583, 0.4925], ["Zn", 0.3525, 0.6735, 0.4488], ["O", 0.5454, 0.0451, 0.9763], ["Zn", 0.395, 0.4751, 0.5119], ["Zn", 0.0388, 0.0211, 0.8166], ["Zn", 0.0828, 0.7816, 0.2257], ["N", 0.9166, 0.275, 0.6782], ["O", 0.8688, 0.4735, 0.1973], ["Zn", 0.0603, 0.0044, 0.0413], ["O", 0.9692, 0.7004, 0.2948], ["N", 0.4959, 0.9311, 0.7509], ["Zn", 0.7591, 0.4666, 0.9445], ["O", 0.7515, 0.966, 0.0141], ["Zn", 0.1392, 0.4444, 0.4577], ["N", 0.8366, 0.2761, 0.3828], ["Zn", 0.4415, 0.3151, 0.7677], ["O", 0.0749, 0.5111, 0.1141], ["O", 0.7671, 0.7079, 0.4469], ["N", 0.8897, 0.6722, 0.7069], ["Zn", 0.5855, 0.6987, 0.1156], ["O", 0.9601, 0.0973, 0.5394], ["N", 0.9731, 0.0912, 0.9463], ["O", 0.718, 0.8062, 0.765], ["Zn", 0.9382, 0.3389, 0.8184]]}, "structure_after_r2scan": {"lattice_angstrom": [[12.265, -0.257, -0.126], [-0.257, 12.774, -0.239], [-0.126, -0.239, 12.09]], "sites_fractional": [["Zn", 0.0166, 0.2294, 0.9945], ["Zn", 0.3067, 0.6255, 0.8353], ["Al", 0.8111, 0.153, 0.2937], ["O", 0.7137, 0.6479, 0.1855], ["Zn", 0.4822, 0.0691, 0.6626], ["Al", 0.1407, 0.6045, 0.0359], ["Zn", 0.1803, 0.8065, 0.7758], ["O", 0.3286, 0.7547, 0.3286], ["N", 0.635, 0.5738, 0.612], ["O", 0.124, 0.7076, 0.6718], ["Zn", 0.2413, 0.6228, 0.6256], ["O", 0.725, 0.9545, 0.5823], ["O", 0.2579, 0.5309, 0.4882], ["Zn", 0.2735, 0.3743, 0.6659], ["Zn", 0.6796, 0.9378, 0.2864], ["Zn", 0.6993, 0.7374, 0.9088], ["O", 0.228, 0.3035, 0.2636], ["Zn", 0.3024, 0.1041, 0.0713], ["Zn", 0.5815, 0.1357, 0.121], ["O", 0.5793, 0.8889, 0.4059], ["Zn", 0.0917, 0.1789, 0.232], ["Al", 0.618, 0.9385, 0.034], ["N", 0.429, 0.3637, 0.6194], ["Zn", 0.8741, 0.9976, 0.6162], ["O", 0.0002, 0.8734, 0.1059], ["Zn", 0.2347, 0.2515, 0.4244], ["Zn", 0.9388, 0.9472, 0.2469], ["Al", 0.8569, 0.8126, 0.7783], ["O", 0.8035, 0.865, 0.2289], ["Zn", 0.2715, 0.1591, 0.8124], ["O", 0.7052, 0.5853, 0.8753], ["O", 0.3359, 0.8805, 0.106], ["O", 0.2299, 0.5115, 0.7426], ["O", 0.2893, 0.3092, 0.814], ["Zn", 0.5978, 0.4272, 0.6419], ["O", 0.173, 0.7113, 0.1274], ["O", 0.6165, 0.3405, 0.5039], ["O", 0.736, 0.0617, 0.3673], ["Zn", 0.743, 0.613, 0.7225], ["Zn", 0.0238, 0.7849, 0.9686], ["O", 0.2546, 0.5453, 0.9757], ["Zn", 0.8288, 0.0607, 0.915], ["O", 0.1467, 0.1058, 0.7267], ["Zn", 0.9274, 0.3522, 0.2815], ["O", 0.2935, 0.05, 0.9254], ["N", 0.3793, 0.7049, 0.5958], ["Zn", 0.0309, 0.0502, 0.418], ["Zn", 0.418, 0.0934, 0.4153], ["O", 0.4602, 0.3882, 0.1712], ["O", 0.0589, 0.6428, 0.9247], ["Zn", 0.3272, 0.7419, 0.1704], ["Zn", 0.4653, 0.773, 0.9053], ["O", 0.1611, 0.3124, 0.5541], ["O", 0.0162, 0.2901, 0.1522], ["O", 0.4635, 0.4288, 0.9522], ["Zn", 0.4031, 0.8245, 0.6902], ["Zn", 0.887, 0.2549, 0.5251], ["Zn", 0.7125, 0.3563, 0.3877], ["O", 0.6652, 0.4826, 0.3174], ["Al", 0.5437, 0.3712, 0.0535], ["Zn", 0.4314, 0.0103, 0.865], ["Zn", 0.6859, 0.8295, 0.4986], ["O", 0.1605, 0.1246, 0.3734], ["Zn", 0.5049, 0.6414, 0.6532], ["O", 0.9418, 0.0974, 0.2711], ["N", 0.5196, 0.1304, 0.5309], ["O", 0.3956, 0.251, 0.4034], ["Al", 0.7316, 0.5128, 0.191], ["N", 0.3199, 0.7851, 0.8482], ["O", 0.6129, 0.386, 0.7958], ["Zn", 0.39, 0.5232, 0.0476], ["Zn", 0.8089, 0.1849, 0.7306], ["O", 0.4546, 0.1667, 0.7933], ["Zn", 0.954, 0.4248, 0.0495], ["Al", 0.4925, 0.2708, 0.5188], ["O", 0.4746, 0.5575, 0.4102], ["Zn", 0.3806, 0.2753, 0.241], ["Zn", 0.8388, 0.8612, 0.0658], ["O", 0.0663, 0.3587, 0.9215], ["N", 0.72, 0.0926, 0.801], ["O", 0.1148, 0.8917, 0.8951], ["Zn", 0.207, 0.9961, 0.2866], ["O", 0.5815, 0.9761, 0.1724], ["N", 0.5885, 0.7974, 0.0014], ["O", 0.0497, 0.4471, 0.3395], ["O", 0.9301, 0.9254, 0.7374], ["Zn", 0.7615, 0.2717, 0.0539], ["Zn", 0.0622, 0.1987, 0.6467], ["Zn", 0.8549, 0.6924, 0.5567], ["O", 0.3579, 0.9816, 0.3328], ["O", 0.169, 0.0688, 0.1442], ["O", 0.5953, 0.2511, 0.0114], ["Zn", 0.4338, 0.853, 0.3778], ["Zn", 0.6538, 0.9512, 0.7403], ["Zn", 0.0222, 0.6431, 0.7683], ["O", 0.4235, 0.1428, 0.1674], ["N", 0.8462, 0.3497, 0.9533], ["Zn", 0.2006, 0.4196, 0.8739], ["Zn", 0.1382, 0.4, 0.2025], ["Zn", 0.268, 0.8886, 0.9634], ["Zn", 0.8169, 0.7254, 0.2856], ["O", 0.4492, 0.625, 0.1544], ["O", 0.8669, 0.7864, 0.9231], ["Zn", 0.4961, 0.5122, 0.2631], ["Zn", 0.5995, 0.1585, 0.8756], ["Zn", 0.6374, 0.5723, 0.4533], ["Zn", 0.4268, 0.9806, 0.1856], ["O", 0.0752, 0.918, 0.3282], ["O", 0.6631, 0.4493, 0.0774], ["Zn", 0.9938, 0.5634, 0.2576], ["O", 0.4694, 0.6312, 0.8179], ["Zn", 0.5529, 0.5189, 0.8557], ["O", 0.7323, 0.1888, 0.176], ["Zn", 0.6434, 0.0533, 0.4901], ["Zn", 0.356, 0.6614, 0.4406], ["O", 0.5454, 0.039, 0.9761], ["Zn", 0.4009, 0.4691, 0.5146], ["Zn", 0.0507, 0.019, 0.8143], ["Zn", 0.0805, 0.7874, 0.2305], ["N", 0.9217, 0.2725, 0.6788], ["O", 0.8664, 0.4715, 0.1954], ["Zn", 0.0563, 0.0052, 0.0433], ["O", 0.9688, 0.7002, 0.2957], ["N", 0.4908, 0.9415, 0.7371], ["Zn", 0.7368, 0.4427, 0.9118], ["O", 0.7554, 0.972, 0.0181], ["Zn", 0.1383, 0.4346, 0.4644], ["N", 0.8386, 0.2757, 0.3803], ["Zn", 0.4536, 0.3219, 0.7902], ["O", 0.0761, 0.5102, 0.1188], ["O", 0.7583, 0.7096, 0.4412], ["N", 0.8861, 0.6827, 0.7044], ["Zn", 0.5871, 0.6979, 0.1146], ["O", 0.9575, 0.0994, 0.5417], ["N", 0.9818, 0.091, 0.9432], ["O", 0.7135, 0.8132, 0.7653], ["Zn", 0.9382, 0.3362, 0.8228]]}, "run_times": ["r²SCAN and HSE06 on the channel's crystal in our DFT code (8 atoms): 26 s on 16 vCPUs (Intel Xeon).", "melt, quench and vibrations of the glass with PET-MAD, 6 runs (137 atoms): 1,464 to 2,942 s each on 4 vCPUs (AMD EPYC, Intel Xeon).", "r²SCAN relaxation of the glass in our DFT code, 6 runs (137 atoms): 277 to 1,744 s each on 16 vCPUs (Intel Xeon).", "levels of the glass in our DFT code, once with HSE06 and twice with dielectric-dependent PBE0, 6 runs (137 atoms): 796 to 1,626 s each on 16 vCPUs (Intel Xeon).", "melt and quench of the insulator on the channel with PET-MAD, 10 runs (259 atoms): 1,018 to 1,546 s each on 16 vCPUs (AMD EPYC, Intel Xeon).", "r²SCAN relaxation of the stack in our DFT code, 10 runs (259 atoms): 207 to 738 s each on 16 vCPUs (AMD EPYC, Intel Xeon)."]}